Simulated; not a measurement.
{"formula": "Ca4PrO(BO3)3", "space_group": "Cm", "property": "the electronic and static permittivities, Born charges and optical vibrations at Γ", "method": {"name": "the dielectric response, starting from the crystal as relaxed in PBEsol", "program": "our DFT code", "run_in": "PBEsol", "as_run": ["Our DFT code calculated the response to a field and the vibrations at Γ by perturbation theory in PBEsol, for the relaxed crystal."], "by_quantity": ["birefringence: PBEsol, of the electrons alone, at long wavelengths; in size", "refractive index: PBEsol, of the electrons alone, at long wavelengths"], "in_general": "Perturbation theory gives the electronic permittivity and, except in most magnets, the Born charges. Where it can't take the ground state's functional, another stands in. Harmonic vibrations give the ions' part. Against measurements, r²SCAN's electronic permittivity was typically 5% off (HSE06's 2%), at worst 31% high or 66% low, and the top frequency 3%. Across 120 crystals, r²SCAN's static permittivity was typically 4% off below 20, and 21% above. Our DFT code gives the electrons' response and force constants. A repeat uses VASP. Our own scripts take slopes where runs give only forces or Berry phases, impose symmetry and sum rules, find the modes, and apply Gonze and Lee's formulas.", "caveats": ["Our PAW files hold the 4f electrons of Pr in the core, as those of a trivalent ion, so its 4f moments and levels are left out unless a method treats that shell by name."]}, "notes": ["Our DFT code calculated the response to a field and the vibrations at Γ by perturbation theory in PBEsol, for the relaxed crystal."], "caution": "Some of these results are doubtful; see the notes after them.", "values": {"electronic_permittivity": 3.29, "static_permittivity": null, "refractive_index": 1.813, "birefringence": 0.038, "lowest_optical_vibration_at_Γ_in_cm⁻¹": -34, "highest_vibration_at_Γ_without_the_longitudinal_shift_in_cm⁻¹": 1326, "highest_vibration_at_Γ_with_the_longitudinal_shift_in_cm⁻¹": 1338}, "structure": {"cell": {"a": 8.11, "b": 15.932, "c": 3.599, "beta": 101.34}, "sites": [["Ca", "4b", 0, 0.1138, 0], ["Ca", "4b", 0.1275, 0.3186, 0.3372], ["Pr", "2a", 0.3543, 0, 0.6662], ["B", "2a", 0.7395, 0, 0.3754], ["B", "4b", 0.3118, 0.1953, 0.7576], ["O", "2a", 0.1739, 0, 0.0845], ["O", "2a", 0.5656, 0, 0.2764], ["O", "4b", 0.1574, 0.831, 0.5568], ["O", "4b", 0.3251, 0.4246, 0.4247], ["O", "4b", 0.3229, 0.2706, 0.9484], ["O", "4b", 0.4542, 0.1463, 0.762]], "relaxed_in": "PBEsol", "starting_structure": "a measured one from the Crystallography Open Database"}, "notes_on_the_results": {"notes": ["Electronic permittivity ε∞, with the ions held: 3.32 along b, and from 3.20 to 3.34 in the plane of a and c, with a mean of 3.29. Well below the gap and above the vibrations, the mean gives a refractive index of 1.813, and the birefringence is 0.038.", "Born charges in e, as means over directions, with their range over an element's sites: Ca +2.41 to +2.47, Pr +3.85, B +1.90 to +2.09, O −2.41 to −1.86.", "The static permittivity is too unsure to count as a result. A vibration at Γ is imaginary, at 34i cm⁻¹, so in PBEsol the crystal would distort, unless zero-point motion or heat holds it. The ions' response holds only at a minimum. Moving the atoms along the vibration at 34i cm⁻¹ would lower the space group to P1. From the electrons and the real vibrations alone, the static permittivity would be 15.3 along b, and from 9.22 to 11.2 in the plane of a and c, with a mean of 11.9.", "Optical vibrations at Γ, without the longitudinal shift, run from 34i to 1326 cm⁻¹, and number 51. The lowest one's kinetic energy is 53% O, 24% Pr and 23% Ca, and the highest one's 70% B and 29% O. With the field that a long polar wave brings, the highest frequency in any direction is 1338 cm⁻¹.", "By site, the lowest vibration's kinetic energy is 24% Pr, 22% O3, 15% Ca2 and 15% O5."], "on_the_method": {"caveats": ["The static permittivity is too unsure to count as a result. A vibration at Γ is imaginary, at 34i cm⁻¹, so in PBEsol the crystal would distort, unless zero-point motion or heat holds it."]}}, "run_times": {"this_calculation": ["Our DFT code, PBEsol DFPT Γ-point phonons, permittivity and Born charges with their ground state (18 atoms, 48 k-points): 3.2 min on 16 vCPUs (AMD EPYC)."]}}